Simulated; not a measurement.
{"formula": "Ba2VOF6", "space_group": "Cc", "property": "refractive index and optical absorption", "method": {"name": "r²SCAN+U by independent particles, moved to HSE06's gap, without excitons, local fields, phonons or spin–orbit coupling", "program": "dft", "known_error": "We have no test on magnets, and in our tests on 54 other crystals with direct gaps over 1.2 eV, it missed the refractive index measured below the gap by 3% on average."}, "notes": ["The onsets share the error of HSE06's gap. In our tests on seven magnetic oxides of Ti or V, HSE06's gap was 0.9 to 2.2 eV wider than the measured one.", "Coordinates of k are in the reciprocal axes of the conventional cell.", "The remaining notes are on the crystal's structure and ground state.", "In our tests on five chlorides and bromides, the gap in r²SCAN with a U was up to 1.5 eV too narrow. We have tested no fluoride, whose gap may be several eV too narrow.", "r²SCAN+U can choose the wrong magnetic order, or give one to a crystal that really has none.", "A U can give moments to a compound with one d electron that really has none, as it does the metal SrVO₃, and VO₂, whose ions really pair."], "caution": "Some of these results are doubtful; see the notes after them.", "values": {"refractive_index_at_long_wavelengths": 1.63, "electronic_permittivity": 2.67, "refractive_index_at_589_nm": 1.65, "refractive_index_at_589_nm_by_polarisation": {"perpendicular to the bc plane": 1.59, "along b": 1.6, "along c": 1.76}, "birefringence_at_long_wavelengths": 0.152, "birefringence_at_589_nm": 0.167, "abbe_number": 52, "onset_of_direct_absorption_at_1_per_μm_eV": 5.82, "onset_above_band_gap_eV": 2.3, "onset_of_direct_absorption_at_10_per_μm_eV": 6.14, "direct_absorption_at_589_nm_per_μm": 0, "efficiency_of_an_ideal_solar_cell_0.5_μm_thick_by_direct_absorption_percent": 0.1}, "structure": {"cell": {"a": 11.385, "b": 9.262, "c": 7.188, "beta": 126.37}, "sites": [["Ba", "4a", 0, 0.1222, 0], ["Ba", "4a", 0.1999, 0.3298, 0.657], ["V", "4a", 0.373, 0.0089, 0.5729], ["O", "4a", 0.3693, 0.0583, 0.7896], ["F", "4a", 0.0551, 0.4092, 0.173], ["F", "4a", 0.1864, 0.0867, 0.8867], ["F", "4a", 0.2799, 0.1827, 0.3917], ["F", "4a", 0.3153, 0.46, 0.0501], ["F", "4a", 0.4699, 0.1702, 0.1962], ["F", "4a", 0.4997, 0.3513, 0.8714]], "relaxed_in": "r²SCAN+U (U = 1 eV on V)", "starting_structure": "a guess, made by putting other elements into another crystal's structure, and relaxing or resizing it with learned potentials"}, "ground_state": {"method": "r²SCAN+U", "program": "dft", "energy_above_hull_meV_per_atom": 0, "magnetic_order": "ferromagnetic", "kind_of_order_is_decided_in_this_method": false}, "notes_on_the_results": {"notes": ["Every transition is moved up by 1.77 eV, which makes the least direct gap 3.54 eV, as in HSE06. The band gap in HSE06 is 3.52 eV, and without phonons nothing is absorbed between the two.", "The transition across r²SCAN+U's least direct gap, at the zone-boundary point k = (0.5, 0.5, 0), is forbidden or nearly so: its Kane energy 2|p|²/m is under 0.01 eV. The first transition at that point whose mean Kane energy is 1 eV or more lies 2.98 eV higher.", "Direct absorption that is under 1 per μm, but can still matter in a thick piece, begins at the least direct gap of 3.54 eV.", "Some polarisation reaches 1 per μm at 5.68 eV, and at 5.92 eV all of them do, a spread of 0.25 eV. The first polarisation lies at 4° from c and the last perpendicular to the bc plane, 88° apart. In between, the strongest absorption falls back to 1.8 per μm, at 5.80 eV.", "Up to 11 eV, the mean ε₂, smoothed, has 5 peaks, of which the lowest in energy and the most prominent are 1.9 at 6.6 eV, 1.9 at 7.4 eV, 1.5 at 9.2 eV and 1.6 at 10.0 eV.", "The shift exceeds the gap that it corrects, so the strength of the absorption near the edge is uncertain. Where that absorption is strong, the index is uncertain too, even at long wavelengths. In a magnet one shift for all transitions is crude, and those within an ion's own shell, which colour many such crystals, are missing.", "The remaining notes are on the crystal's structure and ground state.", "The magnetic order is undecided, since the lowest states are too close to rank with confidence."]}, "run_times": {"this_property": ["HSE06 single point with band energies (20 atoms, 3×3×3 k-mesh, bands at 5 k-points, spin-polarised): 91 s on 16 vCPUs (AMD EPYC).", "r²SCAN+U single point with independent-particle optics, 2 runs (20 atoms, 144 k-points, spin-polarised): 95 s (1 k-point for the optics, 60 empty bands) and 29 min (94 empty bands) on 16 vCPUs (AMD EPYC).", "Together these used 8.4 vCPU-hours."]}}